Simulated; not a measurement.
{"formula": "Y3Zr2N4", "space_group": "P-3m1", "property": "magnetic ground state among collinear orders", "method": {"name": "r²SCAN+rVV10", "program": "dft", "known_error": "On metals with no moment on V to Ni or in an f shell in our tests, it told rightly whether a magnet has a net moment or is an antiferromagnet in 4 of 7, gave moments to 7 of 18 that have no magnetic order, and made weak magnets' moments several times too large. Its competing phases and elements may have used one too. Put on one zero, their energies agreed within 0.13 meV per atom in nine of ten, but about one magnetic run in fifty ended in another state."}, "notes": ["The moments are spins alone, and a site's is that within a sphere whose radius is about 0.4 of its atom's shortest bond.", "A label such as Y2 counts that element's sites, in the structure's order."], "caution": "Some of these results are doubtful; see the notes after them.", "values": {"magnetic_order": "antiferromagnetic", "kind_of_order_is_decided_in_this_method": true, "net_moment_μB_per_formula_unit": 0.0, "site_moments_μB": {"Y2": [0.12, -0.12]}, "list_of_orders": [{"order": "the ground state's order", "energy_meV_per_magnetic_atom": -42}, {"order": "parallel spins", "energy_meV_per_magnetic_atom": 0}, {"order": "no moments", "energy_meV_per_magnetic_atom": 35}]}, "structure": {"cell": {"a": 3.352, "c": 13.969}, "sites": [["Y", "1a", 0, 0, 0], ["Y", "2d", "1/3", "2/3", 0.386], ["Zr", "2d", "1/3", "2/3", 0.8037], ["N", "2c", 0, 0, 0.2848], ["N", "2d", "1/3", "2/3", 0.1033]], "relaxed_in": "r²SCAN+rVV10", "starting_structure": "a calculated one from the Alexandria database"}, "ground_state": {"method": "r²SCAN+rVV10", "program": "dft", "energy_above_hull_meV_per_atom": 44}, "notes_on_the_results": {"notes": ["By their coarse meshes of k-points, the list's energies can be several meV off.", "Spins are parallel out to 3.35 Å, and opposed in all of the Y2–Y2 pairs at 3.73 Å and in all at 5.01 Å. The spins form alternating (001) layers, 3.2 to 10.8 Å apart. Only some starts reach its moments, and DFT often gives such a metal moments that the real one lacks, so this one's may not be real.", "This is the lowest state found from six collinear starts. The list's distances and energies, per magnetic atom, are from rougher runs with fewer k-points, on the structure relaxed from parallel spins. With the two compared states relaxed and with the full k-points, this state lies 40 meV per magnetic atom below parallel spins. The atoms that count as magnetic here are 2/3 of the Y."]}}